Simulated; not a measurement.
{"formula": "BaSr2Au", "space_group": "Cmcm", "property": "one free layer's structure and bands, and the energy to peel it off the crystal", "method": {"name": "r²SCAN+rVV10", "program": "dft", "known_error": "In our tests its exfoliation energies lay within the wide scatter of measurements for three crystals and 35% under the one measurement for a fourth, and of gapless layers only graphene has been compared, whose work function it put 0.3 eV too low."}, "notes": ["The layer's values leave out spin–orbit coupling.", "The layer was relaxed with about 14 Å of vacuum between its images, keeping its symmetry, and wasn't tested for distortions or unstable vibrations. Its cell is converged to about 0.3% by its stress, with any steps made between relaxations in fixed cells.", "The space group and the ground state are the bulk crystal's, as are the sizes of the errors in the later notes, though their warnings about the method hold for the layer too."], "caution": "Some of these results are doubtful; see the notes after them.", "structure": {"free_layer": {"layer_group_in_its_standard_setting": "pmmn", "cell": {"a": 4.334, "b": 10.86, "gamma": 90.0}, "columns": ["element", "x", "y", "height_Å"], "atoms": [["Ba", 0.75, 0.25, -2.42], ["Ba", 0.25, 0.75, 2.42], ["Sr", 0.25, 0.5737, -1.407], ["Sr", 0.25, 0.9263, -1.407], ["Sr", 0.75, 0.0737, 1.407], ["Sr", 0.75, 0.4263, 1.407], ["Au", 0.25, 0.25, -0.088], ["Au", 0.75, 0.75, 0.088]], "relaxed_in": "r²SCAN+rVV10"}, "bulk_crystal": {"cell": {"a": 4.358, "b": 14.658, "c": 10.689}, "sites": [["Ba", "4c", 0, 0.0835, 0.25], ["Sr", "8f", 0, 0.3512, 0.0711], ["Au", "4c", 0, 0.7502, 0.25]], "relaxed_in": "r²SCAN+rVV10", "starting_structure": "a calculated one from the Alexandria database"}}, "values": {"exfoliation_energy_meV_per_Å2": 46.9, "exfoliation_energy_meV_per_atom": 273, "layer_band_gap_eV": 0.0, "layer_states_at_fermi_level_per_eV_per_atom": 1.13, "layer_work_function_eV": 2.7, "layer_magnetic_order": "none", "layer_thickness_between_outermost_nuclei_Å": 4.84, "layer_strain_when_freed_percent": {"least": -0.6, "greatest": 1.6}, "layer_spacing_in_the_crystal_Å": 7.33, "shortest_contact_between_layers_Å": 4.47}, "ground_state": {"method": "r²SCAN+rVV10", "program": "dft", "energy_above_hull_meV_per_atom": 30, "magnetic_order": "none"}, "notes_on_the_results": {"notes": ["Those differ slightly, which adds to the error of any difference between the runs, and can by itself fail a check.", "The shortest contact between the crystal's layers is Ba–Sr, which may be partly a chemical bond, unlike those in the van der Waals crystals of our tests."]}, "run_times": {"this_property": ["r²SCAN+rVV10 single point, 6 runs (8 atoms, 702 k-points): 20 to 54 s each on 16 vCPUs (AMD EPYC), summing to 3.4 min.", "r²SCAN+rVV10 single point, 2 runs (8 atoms, cell with vacuum): 68 s (65 k-points) and 86 s (78 k-points) on 4 vCPUs (AMD EPYC).", "r²SCAN+rVV10 single point, 2 runs (8 atoms, 78 k-points, spin-polarised, cell with vacuum): 3.8 to 5.2 min each on 16 vCPUs (AMD EPYC).", "r²SCAN+rVV10 relaxation in a fixed cell, 4 runs (8 atoms, 78 k-points, cell with vacuum): from 57 s (3 steps) to 1.7 min (5 steps) on 16 vCPUs (AMD EPYC), summing to 5.0 min.", "r²SCAN+rVV10 single point with band energies (8 atoms, 65 k-points, bands at 84 k-points, cell with vacuum): 41 s on 16 vCPUs (AMD EPYC).", "Together these used 5.0 vCPU-hours."]}}